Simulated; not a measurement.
{"formula": "Sc5CoZn4", "space_group": "P4/mmm", "property": "magnetic ground state among collinear orders", "method": {"name": "r²SCAN", "program": "our DFT code", "known_error": "On metals of V to Ni other than oxides and halides in our tests, it told rightly whether a magnet has a net moment or is an antiferromagnet in 82 of 96, made strong magnets' net moments 14% too large on average, and gave moments to 13 of 22 that have no magnetic order. Its competing phases and elements may have used any of our builds. Put on one zero, their energies agreed within 0.13 meV per atom in nine of ten, but about one magnetic run in fifty ended in another state."}, "notes": ["The moments are spins alone, and a site's is that within a sphere whose radius is about 0.4 of its atom's shortest bond.", "A label such as Sc2 counts that element's sites, in the structure's order.", "The polarisation is averaged over about 0.1 eV.", "Moments that are too large can reverse the polarisation's sign, as they do in iron.", "r²SCAN puts the magnetic metals Cr, Fe and Co too low in energy beside many of their compounds, so one that has been made can seem unstable, most of all where that element is among its competing phases.", "In our tests r²SCAN made most magnetic metals' net moments too large, a few by over half. A weak moment can be several times too large, and even a large one may not be real."], "caution": "Some of these results are doubtful; see the notes after them.", "structure": {"cell": {"a": 3.283, "c": 16.633}, "sites": [["Sc", "1a", 0, 0, 0], ["Sc", "2g", 0, 0, 0.2036], ["Sc", "2g", 0, 0, 0.4097], ["Co", "1d", 0.5, 0.5, 0.5], ["Zn", "2h", 0.5, 0.5, 0.1015], ["Zn", "2h", 0.5, 0.5, 0.3064]], "relaxed_in": "r²SCAN", "starting_structure": "a calculated one from the Alexandria database"}, "values": {"magnetic_order": "ferromagnetic", "kind_of_order_is_decided_in_this_method": false, "net_moment_μB_per_formula_unit": 0.46, "magnetisation_T": 0.03, "site_moments_μB": {"Sc2": -0.03, "Sc3": -0.19, "Co": 1.43}, "spin_polarisation_at_fermi_level_percent": 6, "list_of_orders": [{"order": "spins opposed in none of the Co–Co pairs at 3.28 Å and all at 16.63 Å", "energy_meV_per_magnetic_atom": -1.3}, {"order": "parallel spins", "energy_meV_per_magnetic_atom": 0}, {"order": "spins opposed in none of the Co–Co pairs at 3.28 Å and half at 16.63 Å", "energy_meV_per_magnetic_atom": 1.0}, {"order": "spins opposed in 1/4 of the Co–Co pairs at 3.28 Å and none at 16.63 Å", "energy_meV_per_magnetic_atom": 86}, {"order": "spins opposed in all of the Co–Co pairs at 3.28 Å and all at 16.63 Å", "energy_meV_per_magnetic_atom": 190}]}, "ground_state": {"method": "r²SCAN", "program": "our DFT code", "energy_above_hull_meV_per_atom": 3}, "repeats": [{"of": "relaxation and ground state", "report": ["VASP relaxed Sc₅CoZn₄ again in r²SCAN, from our DFT code's structure but with its own starting spins, with VASP's own PAW files and energies of the elements. Our DFT code's values are in brackets.", "It has space group P4/mmm, with a = 3.280 Å (3.283 Å), c = 16.674 Å (16.633 Å), and no atom shifted by more than 0.005 Å within the cell.", "Formation energy: −0.394 eV per atom (−0.392).", "Volume: 17.94 Å³ per atom (17.93).", "Gap: 0.00 eV (0.00).", "Net moment: 0.48 μB per formula unit (0.46).", "Largest site moment: 1.44 μB (1.43).", "Magnetism: undecided, since the lowest states are too close to rank with confidence. One has opposed spins and no net moment, and the results here are for another, which is ferromagnetic, with a net moment of 0.48 μB per formula unit (μ₀M = 0.031 T). The moments within atomic spheres, whose radii are about 0.4 of each atom's shortest bond and so grow with it, are Sc2 −0.03, Sc3 −0.19, Co 1.44 μB.", "No state is clearly lower than this one, of those found from ten collinear starts. On the structure relaxed from parallel spins, rougher runs with fewer k-points give the states these energies in meV per Co, by the share of Co–Co pairs that are opposed: none at 3.28 Å and all at 16.67 Å, −0.3; parallel, 0; none at 3.28 Å and half at 16.67 Å, +1.3; 1/4 at 3.28 Å and none at 16.67 Å, +82; all at 3.28 Å and all at 16.67 Å, +193. With the full k-points, and relaxed only where that promised a gain, the best other state lies 1.6 meV per Co lower. That is within these runs' error, and here parallel spins are shown. The list leaves out further states, from +108 up."], "run_times": {"this_calculation": ["VASP, r²SCAN single point, 3 runs (10 atoms, light settings): from 6.9 min (32 k-points, spin-polarised) to 13 min (256 k-points, spin-polarised) on 4 vCPUs (Intel Xeon), summing to 30 min.", "VASP, r²SCAN single point, 11 runs (spin-polarised): from 6.4 min (10 atoms, 484 k-points, light settings) to 2.1 h (40 atoms, 64 k-points, light settings) on 16 vCPUs, summing to 8.9 h.", "The learned potential PET-OMat, finite-difference Hessian to precondition DFT's relaxation (10 atoms): 12 s on 4 vCPUs (AMD EPYC).", "VASP, r²SCAN relaxation (10 atoms, 128 k-points, spin-polarised, 2 steps): 9.2 min on 16 vCPUs (AMD EPYC).", "VASP, r²SCAN single point with band energies (10 atoms, 288 k-points, bands at 77 k-points, spin-polarised): 16 min on 16 vCPUs (Intel Xeon).", "Together these used 151 vCPU-hours."]}}], "notes_on_the_results": {"notes": ["By their coarse meshes of k-points, the list's energies can be several meV off.", "The magnetic order is undecided, since the lowest states are too close to rank with confidence. One of them has opposed spins and no net moment, and the values are for another.", "This is the lowest state found from ten collinear starts. The list's distances and energies, per Co, are from rougher runs with fewer k-points, on the structure relaxed from parallel spins. With the full k-points, and relaxed only where that promised a gain, the best other state lies 2.0 meV per Co higher. The list leaves out further states, from +110 up."]}}